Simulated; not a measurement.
{"formula": "NaLiMnSe2", "space_group": "P3m1", "property": "magnetic ordering temperature, exchange couplings and magnons", "method": {"name": "r²SCAN linear response, with a classical Monte Carlo", "program": "The DFT code and UppASD 6.0.2", "known_error": "On insulators it came within a fifth of the measured ordering temperature for 10 of 16 in our first test, but within a quarter for only 3 of 11 in a second, where it gave 0.5 to 5 times the measured one."}, "notes": ["These values belong to the calculated collinear order, which may well not be the real one, and another order would have others.", "The spins are turned slightly, with all the electrons free to relax, and the energy is mapped on E = −Σ J e·e over pairs of unit vectors, so a positive J favours parallel spins.", "The response is on a k-mesh of 48 points, with 212 empty bands and a smearing of 0.05 eV.", "The model leaves out anisotropy, which can hold a collinear order against a small gain.", "The Curie–Weiss temperature is much rougher than an ordering temperature, and can have the wrong sign where couplings compete.", "A coupling's neighbours are the number of such pairs that an atom of its first site has, on average.", "With the same couplings, quantum spins S would have mean-field and Curie–Weiss temperatures (S + 1)/S times as large as these classical ones.", "For Cr, Mn, Fe and Ni, r²SCAN's couplings are about 1.1 to 1.7 times too strong (judging by Alaei et al., arXiv:2504.15764). Classical spins order too low, which partly hides that in the temperature.", "The remaining notes are on the crystal's structure and ground state.", "r²SCAN can choose the wrong magnetic order, or give one to a crystal that really has none."], "caution": "Some of these results are doubtful; see the notes after them.", "values": {"neel_temperature_K": null, "mean_field_temperature_K": null, "curie_weiss_temperature_K": -374, "model_keeps_the_order": false, "magnon_bandwidth_meV": null, "mean_spins_with_what_they_induce_μB": {"Mn": 4.9}, "chief_couplings": [{"pair": "Mn–Mn", "distance_Å": 4.22, "neighbours": 6, "spins": "67% opposed", "J_meV": -15.8}, {"pair": "Mn–Mn", "distance_Å": 7.3, "neighbours": 6, "spins": "33% opposed", "J_meV": {"from": 0.17, "to": 0.28}}, {"pair": "Mn–Mn", "distance_Å": 8.22, "neighbours": 12, "spins": "67% opposed", "J_meV": {"from": -0.24, "to": -0.18}}]}, "structure": {"cell": {"a": 4.216, "c": 7.062}, "sites": [["Na", "1a", 0, 0, 0], ["Li", "1b", "1/3", "2/3", 0.3281], ["Mn", "1c", "2/3", "1/3", 0.593], ["Se", "1b", "1/3", "2/3", 0.7143], ["Se", "1c", "2/3", "1/3", 0.2394]], "relaxed_in": "r²SCAN", "starting_structure": "a calculated one, made by putting other elements into a structure from the Materials Project or the Crystallography Open Database and relaxing it with the learned potential PET-OMat"}, "ground_state": {"method": "r²SCAN", "program": "dft", "energy_above_hull_meV_per_atom": 0, "magnetic_order": "antiferromagnetic"}, "notes_on_the_results": {"notes": ["In this calculation it is an insulator.", "All of one atom's couplings add up to: Mn +37.2 meV. In such a sum each counts as positive where it favours this order. The model fades them out between 7 and 14 Å, and each sum is of the faded ones, though the chief couplings are given whole. Pairs that the crystal's symmetry relates have different couplings in this order, which no Heisenberg model on a rigid lattice would give. One cause may be that the order strains the cell, so that the pairs' lengths differ from those listed by up to 0.02 Å. The couplings are therefore averaged, and then add up to: Mn +32.4 meV. In the model, parallel spins lie 65 meV per spin above this order, with the structure held.", "Cooled in UppASD, the model ends in a spiral or canted state, 8.6 meV per spin below this order. That gain is 34.6% of the cooled state's energy. In that state the Mn–Mn pairs at 4.22 Å that are parallel in this order have a mean cosine of −0.50, and the Mn–Mn pairs at 4.22 Å that are opposed in this order have a mean cosine of −0.50. That is for the averaged couplings. With those that were calculated, a small turn lowers this order's energy markedly, so a canted state or another order may lie lower.", "In a classical Monte Carlo (UppASD) the cooled state orders at 72 K, against 192 K in mean field. Since that state isn't the collinear order that was calculated, neither of its temperatures is given as a value. Couplings from small turns may not hold so far from the calculated order, so they suggest only that turning some spins would lower it. In one direction its order has next to no stiffness, since its layers or chains are hardly coupled or since couplings cancel, and a lone layer or chain of such spins never quite orders. So the Monte Carlo's figure is only an estimate: the temperature at which the order spreads across the finite sample that was simulated, or across one of its layers. Whether and where the real crystal orders would depend on its anisotropy and on quantum fluctuations, which are left out.", "The remaining notes are on the crystal's structure and ground state.", "A non-collinear magnetic order, of which none was calculated, is likely to be lower.", "Without a U, the gap in r²SCAN of a compound with moments on an open d shell can be several times too narrow."]}, "run_times": {"this_property": ["r²SCAN single point (20 atoms, 36 k-points, spin-polarised, light settings): 9 s on 16 vCPUs (Intel Xeon).", "r²SCAN single point with exchange couplings (20 atoms, 48 k-points, spin-polarised): 9.7 min on 16 vCPUs (Intel Xeon).", "UppASD, classical Heisenberg Monte Carlo temperature scan with the model's ground state (4 spins and 196 couplings per cell, supercells of some thousands of spins): 27 s on 16 vCPUs (Intel Xeon).", "Together these used 2.7 vCPU-hours."]}}